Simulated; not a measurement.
{"formula": "Cs2KPuO5", "space_group": "Immm", "property": "effective masses", "method": {"name": "r²SCAN without spin–orbit coupling or phonons, as the bare bands' conductivity masses, averaged over each edge's carriers at 300 K", "program": "The DFT code and BoltzTraP2 26.3.1"}, "notes": ["A carrier's mass is the harmonic mean over directions.", "The distance to the next band is the least at one k-point, among the states within 0.1 eV of the edge.", "The moments are held in their order, which a real crystal may have lost at 300 K. Another order, even of nearly the same energy, can halve or double a heavy mass.", "Values are capped at 50 mₑ. A heavier mass is only rough, and the interpolation's noise can make it far too light.", "In reality an actinide's 5f bands are much changed by spin–orbit coupling and by correlation, which are left out, so the figures for any edge that is made of them are only a rough guide.", "The remaining notes are on the crystal's structure and ground state.", "A partly filled 5f shell has several states in r²SCAN, and a calculation can end in one that is up to 0.1 eV per atom above the lowest, with another gap and another ranking of the magnetic orders.", "r²SCAN puts the filled 5f levels of plutonium too high and the empty ones too low, so the real gap may be much wider than r²SCAN's, as it was by 1.5 to 2 eV in our tests of three dioxides.", "With spin–orbit coupling a gap in r²SCAN is usually too narrow, so it needn't be nearer the real one than the gap without.", "r²SCAN can choose the wrong magnetic order, or give one to a crystal that really has none."], "caution": "Some of these results are doubtful; see the notes after them.", "values": {"electron_mass_mₑ": 5.5, "electron_masses_by_direction_mₑ": {"along a": 2.0, "along b": 23, "along c": "over 50"}, "electron_density_of_states_mass_mₑ": 12, "effective_density_of_conduction_states_at_300_K_per_cm3": 1.1e+21, "distance_to_the_next_conduction_band_of_its_spin_eV": 0.0, "hole_mass_mₑ": 3.5, "hole_masses_by_direction_mₑ": {"along c": 2.3, "along b": 4.7, "along a": 5.2}, "hole_density_of_states_mass_mₑ": 5.4, "effective_density_of_valence_states_at_300_K_per_cm3": 3.2e+20, "distance_to_the_next_valence_band_of_its_spin_eV": 0.06}, "structure": {"cell": {"a": 4.327, "b": 6.291, "c": 13.759}, "sites": [["Cs", "4i", 0, 0, 0.2768], ["K", "2b", 0, 0.5, 0.5], ["Pu", "2d", 0.5, 0, 0.5], ["O", "2c", 0.5, 0.5, 0], ["O", "8l", 0, 0.2834, 0.0997]], "relaxed_in": "r²SCAN", "starting_structure": "a calculated one from the Alexandria database"}, "ground_state": {"method": "r²SCAN", "program": "dft", "energy_above_hull_meV_per_atom": 9, "magnetic_order": "antiferromagnetic"}, "notes_on_the_results": {"notes": ["Electrons: 2.00 mₑ along a, 22.8 along b and 730 along c, with a harmonic mean of 5.50. Their density-of-states mass, with all bands and valleys, is 12.1 mₑ. At the edge's own wavevector, the next band of its spin lies 0.12 eV higher. Among the states within 0.1 eV of the edge, that vertical distance falls to zero.", "The gap of these bands, 1.85 eV, is well under HSE06's, 3.13, so their edges may be other states than the real ones, or have other shapes.", "The magnetic cell is twice as large as the crystal's primitive cell. That folds the bands, so the next band can be the same one, brought from another wavevector.", "The remaining notes are on the crystal's structure and ground state.", "The ground state's moments on plutonium are the spins alone, without the orbital moments that spin–orbit coupling brings. The real moments on plutonium, and their order, may be quite different, or they may vanish."], "on_the_method": {"known_error": "We have no test on magnets or on bands as narrow as its electrons' and holes', whose masses depend strongly on the functional, and whose real carriers often hop as small polarons."}}, "run_times": {"this_property": ["r²SCAN single point with band energies, 6 runs (18 atoms, 120 k-points, spin-polarised): from 16 s (bands at 46 k-points) to 2.0 min (bands at 320 k-points) on 16 vCPUs, summing to 5.2 min.", "BoltzTraP2, band interpolation and Boltzmann transport (18 atoms, 24 bands, 504 irreducible k-points): 8 s on 4 vCPUs (AMD EPYC).", "Together these used 84 vCPU-minutes."]}}